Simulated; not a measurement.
{"formula": "TlBiMn2O6", "space_group": "R3", "property": "effective masses", "method": {"name": "r²SCAN+U without spin–orbit coupling or phonons, as the bare bands' conductivity masses, averaged over each edge's carriers at 300 K", "program": "The DFT code and BoltzTraP2 26.3.1", "known_error": "We have no test on magnets, whose masses depend strongly on the functional and the U."}, "notes": ["A carrier's mass is the harmonic mean over directions.", "The distance to the next band is the least at one k-point, among the states within 0.1 eV of the edge.", "A density-of-states mass is that of one band with both spins which would hold as many carriers.", "Spin–orbit coupling on its heavy atoms can change the masses markedly.", "The moments are held in their order, which a real crystal may have lost at 300 K. Another order, even of nearly the same energy, can halve or double a heavy mass.", "These masses can depend strongly on the U, and with the same U two codes differed by a quarter in one of our tests. Real carriers in such a crystal may hop as small polarons, which are left out.", "Coordinates of k are in the reciprocal axes of the conventional cell.", "The remaining notes are on the crystal's structure and ground state.", "In our tests on oxides of divalent Mn or Ni, the gap in r²SCAN with a U was mostly too narrow, by up to 1.8 eV.", "r²SCAN+U can choose the wrong magnetic order, or give one to a crystal that really has none."], "caution": "Some of these results are doubtful; see the notes after them.", "structure": {"cell": {"a": 5.496, "c": 13.771}, "sites": [["Tl", "3a", 0, 0, 0], ["Bi", "3a", 0, 0, 0.4997], ["Mn", "3a", 0, 0, 0.2252], ["Mn", "3a", 0, 0, 0.7256], ["O", "9b", 0.0772, 0.3647, 0.2993], ["O", "9b", 0.0872, 0.757, 0.7986]], "relaxed_in": "r²SCAN+U (U = 1.7 eV on Mn)", "starting_structure": "a calculated one from the Alexandria database"}, "values": {"electron_mass_mₑ": 0.99, "electron_masses_by_direction_mₑ": {"in the ab plane": 0.91, "along c": 1.2}, "electron_density_of_states_mass_mₑ": 0.77, "effective_density_of_conduction_states_at_300_K_per_cm3": 1.7e+19, "conduction_bottom_at": "Γ", "distance_to_the_next_conduction_band_of_its_spin_eV": 1.36, "distance_to_the_conduction_bottom_of_the_other_spin_eV": 0.03, "hole_mass_mₑ": 0.56, "hole_masses_by_direction_mₑ": {"in the ab plane": 0.47, "along c": 0.9}, "hole_density_of_states_mass_mₑ": 1.7, "effective_density_of_valence_states_at_300_K_per_cm3": 5.6e+19, "valence_top_at": "zone-boundary point k = (0.5, 0, 0.5)", "distance_to_the_next_valence_band_of_its_spin_eV": 0.12, "distance_to_the_valence_top_of_the_other_spin_eV": 1.15}, "ground_state": {"method": "r²SCAN+U", "program": "dft", "energy_above_hull_meV_per_atom": 83, "magnetic_order": "ferromagnetic"}, "notes_on_the_results": {"notes": ["The gap of these bands, 0.23 eV, is well under HSE06's, 0.76, but HSE06 can overstate the gaps of such compounds, so either may be the nearer.", "The real crystal may be a metal, without these band edges."]}, "run_times": {"this_property": ["r²SCAN+U single point with band energies, 5 runs (10 atoms, 7×7×7 k-mesh, spin-polarised): from 18 s (bands at 74 k-points) to 39 s (bands at 320 k-points) on 16 vCPUs (Intel Xeon), summing to 2.5 min.", "BoltzTraP2, band interpolation and Boltzmann transport (10 atoms, 4 bands, 589 irreducible k-points): 7 s on 4 vCPUs (AMD EPYC).", "Together these used 40 vCPU-minutes."]}}